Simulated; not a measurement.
{"formula": "Sr3(BO3)P", "space_group": "P6_3/mmc", "property": "point defect", "of": {"defect": "S on P's site"}, "method": {"name": "HSE06 supercell at one k-point, with the atoms held where r²SCAN left them after a search in PBEsol, and corrected for its size", "program": "VASP 6.6.1, with our DFT code for the band gap and the permittivities, and pydefect 0.10.1 for the correction", "known_error": "Twenty donors' levels were 0.13 eV from measured ones on average, but the eight deeper than 0.1 eV were 0.3 off and the worst 1.2."}, "notes": ["Charges from +1 to −1 were calculated, in a supercell of 64 atoms whose images lie 10.5 Å apart. There, at one mean-value k-point, away from Γ, VASP relaxed eleven defect structures with PBEsol, and then, with r²SCAN, the best at each charge that the defect held. A relaxation stops, often at its first step in the second functional, once it is predicted to gain under 4 meV more in the first or 8 meV in the second, and that gain is counted. One that runs out of steps may have up to 50 meV left. The size correction (after Kumagai and Oba) uses a static permittivity of 10.5 to 12.6 by axis.", "Only the nearest neighbours are listed, so longer bonds may be left out.", "The remaining notes are on the crystal's structure and ground state.", "The gap in r²SCAN is typically 20 to 30% too narrow, by our tests."], "caution": "Some of these results are doubtful; see the notes after them.", "structure": {"cell": {"a": 5.262, "c": 12.742}, "sites": [["Sr", "2b", 0, 0, 0.25], ["Sr", "4f", "1/3", "2/3", 0.6009], ["B", "2c", "1/3", "2/3", 0.25], ["P", "2a", 0, 0, 0], ["O", "6h", 0.4845, 0.969, 0.25]], "relaxed_in": "r²SCAN", "starting_structure": "a measured one from the Crystallography Open Database"}, "values": {"host_band_gap_eV": 2.91, "stable_charges": [1, 0], "transition_levels": [{"charges": "+1/0", "above_valence_band_eV": null, "below_conduction_band_eV": null}]}, "ground_state": {"method": "r²SCAN", "program": "our DFT code", "energy_above_hull_meV_per_atom": 0, "magnetic_order": "none"}, "notes_on_the_results": {"notes": ["VASP then ran HSE06 on three of the defect's structures and on the perfect cell, with the atoms held. Those are the states that were stable in r²SCAN or might become so, and the hybrid hasn't tested any other charge. The valence-band top is the perfect cell's highest level, moved by r²SCAN's step from its k-point to the true top, and the gap of 2.9 eV is HSE06's by our DFT code.", "A carrier that is widely spread in r²SCAN isn't shown to be localised in the hybrid. In so small a cell its exchange with itself and the size correction then make its level too deep, so that isn't settled.", "As the Fermi level rises through the gap, the defect's charge goes from +1 to 0. (+1/0) isn't settled, and came out 2.84 eV above the valence-band top and 0.06 eV below the conduction-band bottom. No negative state was found to be stable in the gap (though the crossing (0/−1) lies only 0.27 eV inside the conduction band).", "Counting from the valence-band top, the study from r²SCAN's energies, in the same gap, has (+1/0) not settled.", "At a charge of +1, it has 8 Sr at 3.20 to 3.36 Å, where P had 8 Sr at 3.19 to 3.30 Å. At a charge of 0, with one unpaired electron and 62% of the atoms' spin on six Sr, it has 8 Sr at 3.20 to 3.35 Å, where P had 8 Sr at 3.19 to 3.30 Å.", "At a charge of 0 the structure wasn't relaxed in the hybrid, and may spread the electron too far in so polar a crystal, so its level may be deeper.", "At a charge of −1 the extra electrons spread widely from each of the search's usual starting structures that settled in PBEsol, whose conduction band lies too low. So four distorted starting structures were relaxed again at a k-point where that band lies 0.11 eV higher. None gave a settled structure with those electrons localised in the gap. A DX centre isn't ruled out.", "HSE06 often makes so wide a gap too narrow, by a few tenths of an eV or, in the widest, by over 2 eV, so levels may lie further from one edge or both than is given, and one just inside the true gap may be missed."]}, "run_times": {"this_property": ["Our DFT code, r²SCAN single point (16 atoms, 50 k-points): 11 s on 4 vCPUs (AMD EPYC).", "Our DFT code, HSE06 single point with band energies (16 atoms, 50 k-points, bands at 2 k-points): 55 s on 16 vCPUs (AMD EPYC).", "Our DFT code, r²SCAN single point with band energies (16 atoms, 108 k-points, bands at 4 k-points): 12 s on 4 vCPUs (AMD EPYC).", "Our DFT code, r²SCAN DFPT Γ-point phonons, permittivity and Born charges with their ground state (16 atoms, 75 k-points, further k-points of its own for the field's response): 39 s on 16 vCPUs (AMD EPYC).", "pydefect, finite-size charge corrections, 17 runs: 1 to 3 s each on 4 vCPUs (AMD EPYC), summing to 39 s.", "Its runs, timed or not, include those on the perfect crystal, and the semilocal search for the defect's structures."]}}